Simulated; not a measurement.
{"formula": "Cs2UI4Br2", "space_group": "P-1", "property": "relaxed structure and formation energy", "method": {"name": "r²SCAN+U (U = 1 eV on uranium)", "program": "dft", "known_error": "On oxides and halides of Ce and uranium in our tests, it missed measured formation enthalpies by 0.04 eV per atom on average."}, "notes": ["A learned potential took the relaxation's first steps, and DFT finished it. No distortion of lower symmetry was looked for, except any that an order of spins or orbitals brings, so the crystal may be unstable against one.", "The values with spin–orbit coupling rest on a further run, with no atom moved and the spins started along c. All the others leave it out.", "The hull is built from a list of measured and predicted phases of these elements, in the same method. Most of those were relaxed by a learned potential and then loosely by DFT, which in a few left the potential's cell as it was.", "The energies of the metals with a U, and of O₂, F₂ and Cl₂, each have a shift that is fitted to measured formation enthalpies.", "A label such as I1 counts that element's sites, in the structure's order.", "Our list of phases has no other structure of this formula, so none was compared.", "The moments on uranium are the spins alone, without the orbital moment, which opposes the spin and is usually as large or larger. The real moments on uranium, and their order, may be quite different, or they may vanish.", "Uranium has no stable isotope, so this crystal is radioactive.", "The formation energy isn't corrected for spin–orbit coupling.", "In our tests on UO₂, CeO₂ and CeF₃, the gap in r²SCAN+U was about 1 to 3 eV too narrow (against the measured gaps in Chen and Kaltsoyannis, J. Phys. Chem. C 126, 11426, 2022; Lukens et al., Chemical Science, 2023; and Itoh et al., Journal of Luminescence, 2009).", "With spin–orbit coupling a gap in r²SCAN+U is usually too narrow, so it needn't be nearer the real one than the gap without.", "r²SCAN+U can choose the wrong magnetic order, or give one to a crystal that really has none."], "caution": "Some of these results are doubtful; see the notes after them.", "values": {"formation_energy_eV_per_atom": -1.613, "energy_above_hull_meV_per_atom": 10, "band_gap_eV": 1.45, "gap_is_direct": false, "least_direct_gap_eV": 1.51, "density_g_per_cm3": 4.75, "volume_Å3_per_atom": 45.47, "magnetic_order": "ferromagnetic", "kind_of_order_is_decided_in_this_method": false, "net_moment_μB_per_formula_unit": 2.0, "band_gap_with_spin_orbit_eV": 1.32, "dimensions_of_bonding": 3, "is_polar": false, "nearest_neighbours_Å": {"U–Br": 2.75, "U–I": 3.02, "Cs–Br": 3.83}, "neighbours": {"Cs": "3 Br (1 at 3.83, 1 at 4.04 and 1 at 4.49 Å) and 8 I at 4.00 to 4.33 Å [1 more Br at 4.83 Å]", "U": "2 Br at 2.75 Å (180° apart) and 4 I (2 at 3.02 and 2 at 3.06 Å) [UBr₂I₄ octahedron]", "I1": "1 U at 3.02 Å and 4 Cs at 4.04 to 4.33 Å", "I2": "1 U at 3.06 Å and 4 Cs (1 at 4.00, 2 at 4.09 and 1 at 4.14 Å)", "Br": "1 U at 2.75 Å and 3 Cs (1 at 3.83, 1 at 4.04 and 1 at 4.49 Å)"}, "lowest_mixture_of_other_formulas": [{"formula": "Cs2UI6", "space_group": "Fm-3m", "share_of_atoms": 0.667, "formation_energy_eV_per_atom": -1.478, "structure_is_by_analogy": true}, {"formula": "Cs2UBr6", "space_group": "I4/mmm", "share_of_atoms": 0.333, "formation_energy_eV_per_atom": -1.912, "structure_is_from": "the Materials Project"}], "energy_above_that_mixture_meV_per_atom": 10}, "structure": {"cell": {"a": 6.902, "b": 8.14, "c": 8.223, "alpha": 62.86, "beta": 85.55, "gamma": 85.17}, "sites": [["Cs", "2i", 0.2762, 0.3256, 0.3536], ["U", "1a", 0, 0, 0], ["I", "2i", 0.2132, 0.3525, 0.8576], ["I", "2i", 0.2243, 0.83, 0.3522], ["Br", "2i", 0.2788, 0.8591, 0.8337]], "relaxed_in": "r²SCAN+U (U = 1 eV on uranium)", "before_relaxation": {"source": "a calculated one from the Alexandria database", "space_group": "C2/m", "cell": {"a": 14.13, "b": 8.577, "c": 7.092, "beta": 96.32}, "sites": [["Cs", "4i", 0.3377, 0, 0.7281], ["U", "2a", 0, 0, 0], ["I", "8j", 0.0954, 0.2521, 0.7862], ["Br", "4i", 0.1527, 0, 0.2759]]}}, "notes_on_the_results": {"notes": ["Another state ties with parallel spins, which are shown by convention.", "The lowest orders that were compared lie within 1 meV per magnetic atom of each other, so in this method the crystal would order only below about 10 K, if at all, unless other pairs of spins couple more strongly.", "The crystal's relaxation began in space group C2/m with 9 atoms in the primitive cell, and didn't keep that symmetry.", "The formation energy is relative to bcc Cs, uranium's fitted energy, solid I₂ and solid Br₂.", "The magnetic order is undecided, since the lowest states are too close to rank with confidence.", "The gap depends on the order: in r²SCAN+U and on the same k-points, another state, with opposed spins and no net moment, has a gap that is 0.14 eV wider.", "Occupations of the f shells' natural orbitals, out of 1 for each spin, with U = 1 eV on uranium: U, majority 1.00 × 2, 0.16, 0.15, 0.09, 0.06, 0.00 and minority 0.10, 0.09 × 2, 0.04, 0.03, 0.02, 0.00. These 5f orbitals are found without spin–orbit coupling, which would mix them, so the real states are combinations of them.", "The electrons with a U may settle in several states, and this is the lowest that a search found in this cell. The orbitals with a U have less symmetry than the starting structure, and the atoms were free to follow. An order of f orbitals can distort a crystal far more here than it really does.", "The band gap is indirect, from the zone-boundary point k = (0.5, 0, 0) to the zone-boundary point k = (0, 0.5, 0.5). Both edges of the gap belong to the majority spin. The least direct gap within one spin lies at the zone-boundary point k = (0.5, 0, 0). Here k is in the reciprocal axes of the conventional cell."]}, "run_times": {"relaxation_and_ground_state": ["The learned potential PET-OMat, first guess at the structure, which DFT may not use (9 atoms): 7 s on 4 vCPUs (AMD EPYC).", "r²SCAN+U single point, 14 runs (9 atoms): from 31 s (36 k-points, light settings) to 6.1 min (36 k-points, spin-polarised) on 4 vCPUs (Intel Xeon), summing to 22 min.", "r²SCAN+U single point, 7 runs (18 atoms, 18 k-points, spin-polarised, light settings): 30 to 80 s each on 16 vCPUs (Intel Xeon), summing to 6.0 min.", "r²SCAN+U search for the lowest filling of the orbitals, 3 runs (9 atoms, spin-polarised, light settings): from 62 s (8 k-points) to 2.4 min (6 k-points) on 4 vCPUs (Intel Xeon), summing to 4.8 min.", "r²SCAN+U relaxation, 6 runs (spin-polarised): from 3.4 min (9 atoms, 36 k-points, 5 steps) to 17 min (18 atoms, 60 k-points, 2 steps) on 16 vCPUs, summing to 44 min.", "r²SCAN+U relaxation, with its SCF unconverged (9 atoms, 36 k-points, spin-polarised, 3 steps): 4.0 min on 16 vCPUs (Intel Xeon).", "r²SCAN+U single point with band energies, 4 runs (9 atoms, spin-polarised): from 41 s (3×3×3 k-mesh, bands at 17 k-points) to 2.5 min (120 k-points, bands at 30 k-points) on 16 vCPUs (Intel Xeon), summing to 7.1 min.", "r²SCAN+U+SOC single point with band energies, 2 runs (9 atoms, 3×3×3 k-mesh): 10 min (bands at 17 k-points) and 25 min (with a search for the band edges over many further k-points) on 16 vCPUs (Intel Xeon).", "Together these used 27 vCPU-hours."]}}